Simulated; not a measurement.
{"formula": "Co3SnB", "space_group": "Pm-3m", "property": "relaxed structure and formation energy", "method": {"name": "r²SCAN", "program": "dft", "known_error": "On magnetic metals in our tests, it missed measured formation enthalpies by 0.08 eV per atom and volumes by 2% on average. Its competing phases and elements may have used one too. Put on one zero, their energies agreed within 0.13 meV per atom in nine of ten, but about one magnetic run in fifty ended in another state."}, "notes": ["A learned potential took the relaxation's first steps, and DFT finished it. No distortion of lower symmetry was looked for, except any that an order of spins or orbitals brings, so the crystal may be unstable against one.", "The values with spin–orbit coupling rest on a further run, with no atom moved and the spins started along c. All the others leave it out.", "The hull is built from a list of measured and predicted phases of these elements, in the same method. Most of those were relaxed by a learned potential and then loosely by DFT, which in a few left the potential's cell as it was.", "In our tests the cohesive energies of 22 transition metals missed by 0.4 eV per atom on average, and a compound carries its elements' errors in proportion.", "The states at the Fermi level are averaged over about 0.1 eV.", "Our list of phases has no other structure of this formula, so none was compared.", "r²SCAN puts the magnetic metals Cr, Fe and Co too low in energy beside many of their compounds, so one that has been made can seem unstable, most of all where that element is among its competing phases. In our tests, the formation energies of CoSb, Co₂P, Zr₂Co, HfCo₂, FeGe, FeSi and Cr₃Si lay about 0.1 to 0.2 eV per atom above measured ones, but those of Pt's alloys with Cr or Fe (CrPt₃, FePt, FePt₃ and Fe₃Pt) lay about as far below. r²SCAN puts grey tin, the reference for Sn, about 0.1 eV per atom too far below white tin, the metal (against the real difference in Mehl et al., arXiv:2010.07168). So a metal's formation energy can be about 0.1 eV too high for each Sn atom, as our fit to measured intermetallics also finds, with a wide scatter. That changes its energy above the hull only where elemental Sn is a competing phase.", "r²SCAN can give a metal moments that are too large, or that the real one lacks, and can choose the wrong order."], "structure": {"cell": {"a": 3.857}, "sites": [["Co", "3c", 0, 0.5, 0.5], ["Sn", "1a", 0, 0, 0], ["B", "1b", 0.5, 0.5, 0.5]], "relaxed_in": "r²SCAN", "before_relaxation": {"source": "a calculated one from the Alexandria database", "space_group": "Pm-3m", "cell": {"a": 3.868}, "sites": [["Co", "3c", 0, 0.5, 0.5], ["Sn", "1a", 0, 0, 0], ["B", "1b", 0.5, 0.5, 0.5]]}}, "values": {"formation_energy_eV_per_atom": 0.021, "energy_above_hull_meV_per_atom": 136, "cohesive_energy_eV_per_atom": 4.71, "band_gap_eV": 0.0, "states_at_fermi_level_per_eV_per_atom": 0.39, "unenhanced_sommerfeld_coefficient_mJ_per_K2_per_mol_of_atoms": 0.92, "density_g_per_cm3": 8.87, "volume_Å3_per_atom": 11.47, "magnetic_order": "ferromagnetic", "kind_of_order_is_decided_in_this_method": true, "net_moment_μB_per_formula_unit": 2.82, "formation_energy_with_spin_orbit_eV_per_atom": 0.023, "band_gap_with_spin_orbit_eV": 0.0, "states_at_fermi_level_with_spin_orbit_per_eV_per_atom": 0.4, "dimensions_of_bonding": 3, "is_polar": false, "nearest_neighbours_Å": {"Co–B": 1.93, "Co–Sn": 2.73}, "neighbours": {"Co": "2 B at 1.93 Å (180° apart), 8 Co at 2.73 Å and 4 Sn at 2.73 Å", "Sn": "12 Co at 2.73 Å [cuboctahedron]", "B": "6 Co at 1.93 Å [BCo₆ octahedron]"}, "shortest_distances_of_other_pairs_Å": {"Sn–Sn": 3.86}, "lowest_mixture_of_other_formulas": [{"formula": "CoB", "space_group": "Pnma", "share_of_atoms": 0.4, "formation_energy_eV_per_atom": -0.287, "structure_is_from": "the Materials Project"}, {"formula": "Co", "share_of_atoms": 0.4}, {"formula": "Sn", "share_of_atoms": 0.2}], "energy_above_that_mixture_meV_per_atom": 136}, "notes_on_the_results": {"notes": ["The formation energy is relative to ferromagnetic fcc Co (lower in r²SCAN than its usual form), grey Sn and α-rhombohedral B."]}, "run_times": {"relaxation_and_ground_state": ["The learned potential PET-OMat, first guess at the structure, which DFT may not use (5 atoms): 8 s on 4 vCPUs (Intel Xeon).", "r²SCAN single point, 13 runs: from 3 s (5 atoms, 686 k-points, light settings) to 64 s (10 atoms, 432 k-points, spin-polarised, light settings) on 4 vCPUs, summing to 4.0 min.", "r²SCAN relaxation, 3 runs (spin-polarised): from 6 s (5 atoms, 686 k-points, 5 steps) to 4.4 min (10 atoms, 384 k-points, 9 steps) on 4 vCPUs, summing to 5.0 min.", "r²SCAN single point with band energies (5 atoms, 1,458 k-points, bands at 140 k-points, spin-polarised): 13 s on 4 vCPUs (Intel Xeon 6975P-C).", "r²SCAN single point with density of states (5 atoms, 500 k-points, 4,000-point k-mesh for the density of states, spin-polarised): 10 s on 4 vCPUs (Intel Xeon Platinum 8488C).", "r²SCAN+SOC single point with density of states (5 atoms, 500 k-points, 4,000-point k-mesh for the density of states): 2.6 min on 4 vCPUs (Intel Xeon Platinum 8488C).", "Together these used 48 vCPU-minutes."]}}